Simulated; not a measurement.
{"material": "amorphous SiO₂/largely crystalline HfO₂ with an oxide layer of 50% In and 50% Sr", "family": "dipole layers between amorphous silica and largely crystalline hafnia", "design": {"dopant": "Sr", "codopant": "In", "share": 50}, "added_cations_1e14_per_cm2": {"In": 3.63, "Sr": 3.63}, "method": "Learned potentials made this structure. NEP89 quenched the two films, and PET-MAD relaxed them, and then, with every mass set to 25 u, melted the middle of the stack at 5000 K, held it at 3200 K for 4.5 ps, cooled it to 1400 K in 9 ps and then to 100 K, and relaxed it. r²SCAN at 500 eV (PAW, Γ point, dipole correction) then relaxed it for up to 12 steps, towards 0.12 eV/Å. Atoms tagged 0 stayed where the potentials put them, and those tagged 2 moved as one body. The undoped stacks' and crystalline oxides' values were calculated beforehand in the DFT code, with the same PAW files. A threshold shift is the vacuum step of a blank, which is the same stack with a layer of HfO₂, less this stack's.", "check_against_measurements": "This method missed its check: for six elements, differences between mean shifts were 0.32 V off, where 0.25 was allowed and predicting no change gives 0.44. That supports a large change's direction, and not its size. The other quantities are unchecked. No measured shift was compared for In. Measured with Sr alone, in other stacks: the most negative of five caps of unknown dose (Kirsch et al., Applied Physics Letters, 2008), whose shifts were 0.25 to 0.6 V in size (Sivasubramani et al., VLSI Symposium 2007).", "limits": "There is no silicon channel, gate metal or fixed charge, and the layer was put at the interface by hand. The potentials have no explicit long-range electrostatics. PET-MAD's energies favour large dipoles more than r²SCAN's do, so it probably exaggerates differences between layers. The slab's free faces can set its gap. The melt's height is fixed by an assumed volume for each oxide, which the added thickness mostly repeats.", "note": "This is one small glass. Its step scatters from glass to glass by 0.6 to 1.2 V, depending on the layer, so only the mean of many is a prediction. A state's shares are as the DFT code divides it among the atoms, and another division would give other shares.", "zero_of_the_shifts": "The blank only adds HfO₂ to HfO₂, which should shift nothing, yet its vacuum step lies 0.26 ± 0.05 V from that of the stack with no layer, for an unknown cause. So the zero of these shifts is unsure by about that much, and those from the blank were mostly more negative than the measured ones.", "threshold_shift_of_all_cells_V": {"mean": -0.814, "standard_error": 0.07, "cells": 127, "mean_from_the_stack_with_no_layer": -0.549}, "r2SCAN": {"vacuum_step_hafnia_less_silica_eV": -1.275, "slab_gap_eV": 3.5, "highest_filled_state_shares": {"O": 0.93, "Si": 0.04, "Hf": 0.0, "In": 0.0, "Sr": 0.02}, "lowest_empty_state_shares": {"O": 0.57, "Si": 0.05, "Hf": 0.03, "In": 0.33, "Sr": 0.03}, "threshold_shift_V": -0.147, "largest_force_left_eV_per_angstrom": 0.574, "dopants": {"In": {"effective_coordination_number": 4.5, "oxygen_bond_angstrom": 2.094, "share_of_its_oxygens_on_Si": 0.56, "share_of_its_oxygens_on_Hf": 0.56}, "Sr": {"effective_coordination_number": 5.63, "oxygen_bond_angstrom": 2.562, "share_of_its_oxygens_on_Si": 0.5, "share_of_its_oxygens_on_Hf": 0.58}}, "Si_O_Si_bridges": 41, "oxygens_on_one_Si": 14, "O_O_bonds": 0}, "structure_from_the_learned_potentials": {"cell_angstrom": [10.5, 10.5, 29.0], "elements": "O O Si O O O O O O Si Si O Si Si Si O O O Si O O O Si O O O Si Si O O Si O O O Si O Si O O Si O O O O O Si O Si O Si Si O O Si Si Si O O O O O Si O O O O Si Si O O O O Hf Hf O Hf O O Hf O Hf O O Hf Hf O Hf O Hf O O O O O O Hf O O O O O Hf O Hf O O Hf Hf O O Hf O O O O O O O O O Hf O O O O Hf O O Hf Hf Hf O O Hf O Hf Hf O O O O O Hf O In O Sr O Sr In O O Sr O In O In O Sr O O O", "tags": "100001000111110101000100000111101001000111011101100111001001000100101010111212121111222121222211111122111121212122212122121122121111222222221122111111111111111111", "positions_angstrom": [[5.307, 4.419, 10.138], [2.27, 1.735, 8.394], [4.449, 5.534, 6.196], [8.019, 7.15, 5.204], [8.524, 3.012, 6.428], [10.307, 6.68, 10.854], [5.318, 6.712, 5.456], [0.569, 9.319, 8.644], [6.514, 10.289, 7.694], [2.764, 0.719, 9.557], [3.245, 6.57, 11.947], [5.78, 8.893, 9.815], [1.294, 2.228, 12.423], [0.64, 10.196, 11.831], [6.81, 8.898, 8.512], [0.312, 2.324, 11.074], [5.598, 1.404, 5.831], [8.32, 9.025, 9.117], [6.651, 0.181, 6.096], [6.735, 7.722, 7.402], [9.37, 0.597, 7.847], [0.865, 0.803, 13.08], [8.494, 4.187, 7.541], [1.124, 5.967, 8.319], [9.398, 8.479, 6.895], [2.342, 7.92, 7.173], [1.857, 1.486, 6.806], [10.131, 3.554, 10.159], [4.032, 1.553, 10.099], [3.579, 7.018, 16.253], [9.916, 3.697, 14.04], [7.057, 4.287, 8.241], [5.427, 2.741, 12.086], [2.818, 5.676, 6.102], [5.484, 4.293, 8.586], [2.926, 2.187, 12.354], [4.62, 2.615, 6.329], [8.17, 0.663, 5.659], [8.886, 5.684, 7.125], [5.324, 9.035, 11.419], [1.099, 8.893, 12.664], [6.66, 5.193, 12.348], [1.88, 10.378, 6.574], [4.23, 7.899, 11.846], [0.954, 4.46, 10.276], [1.038, 6.039, 9.97], [4.791, 5.529, 7.792], [4.806, 8.08, 16.206], [6.672, 8.929, 12.25], [1.972, 9.331, 7.808], [1.638, 6.504, 6.853], [8.781, 3.914, 10.943], [9.663, 10.222, 11.313], [5.426, 4.412, 11.743], [9.27, 1.555, 6.524], [6.573, 7.714, 5.782], [2.462, 6.598, 10.514], [0.367, 1.914, 6.247], [4.869, 4.063, 5.597], [4.805, 0.079, 11.943], [4.868, 2.918, 7.93], [9.285, 6.987, 6.242], [3.149, 9.836, 8.8], [3.631, 1.542, 16.076], [9.59, 3.572, 8.569], [6.321, 9.27, 5.309], [4.284, 1.618, 11.682], [9.541, 9.507, 8.151], [1.821, 0.204, 10.769], [3.066, 2.214, 6.009], [4.087, 5.188, 12.215], [0.346, 6.641, 5.851], [5.033, 4.595, 19.666], [8.436, 4.5, 19.624], [10.396, 0.447, 19.975], [3.284, 0.763, 22.259], [6.742, 8.483, 19.691], [8.534, 9.855, 21.78], [5.025, 9.708, 19.623], [6.782, 7.45, 23.793], [10.425, 1.322, 17.976], [8.446, 5.689, 18.026], [10.152, 5.647, 20.04], [7.07, 1.7, 18.501], [10.283, 6.011, 22.27], [3.28, 4.637, 23.744], [8.537, 3.346, 23.367], [4.42, 9.375, 15.34], [5.035, 8.598, 23.364], [8.479, 0.319, 18.164], [1.535, 7.127, 21.978], [5.032, 1.881, 21.973], [5.034, 7.129, 21.975], [3.282, 9.887, 23.727], [1.684, 0.117, 17.967], [8.588, 9.497, 19.66], [6.676, 3.344, 19.571], [4.962, 8.414, 17.842], [10.202, 0.655, 16.135], [10.304, 8.356, 19.969], [10.282, 7.449, 23.793], [3.284, 6.01, 22.27], [3.296, 0.505, 20.025], [3.174, 6.944, 18.354], [6.792, 0.482, 20.17], [1.442, 2.598, 17.785], [6.783, 6.013, 22.267], [3.186, 1.571, 17.986], [10.288, 2.196, 23.787], [7.194, 0.102, 14.66], [8.534, 8.601, 23.365], [5.136, 5.853, 18.128], [8.539, 4.605, 21.787], [1.538, 1.881, 21.968], [1.529, 9.852, 21.78], [9.098, 2.804, 18.751], [6.786, 9.893, 23.736], [3.376, 8.442, 19.818], [5.039, 9.854, 21.781], [10.288, 4.639, 23.744], [1.585, 9.519, 19.677], [3.284, 2.193, 23.793], [6.839, 5.852, 20.091], [1.515, 5.747, 17.868], [5.029, 4.603, 21.788], [5.033, 3.346, 23.368], [8.664, 8.146, 18.05], [6.784, 4.64, 23.738], [0.255, 7.228, 13.343], [6.873, 7.055, 18.239], [10.318, 6.952, 18.447], [3.343, 5.751, 20.082], [8.532, 7.13, 21.976], [10.286, 0.762, 22.26], [6.784, 2.199, 23.789], [1.534, 8.596, 23.365], [6.784, 0.764, 22.262], [3.286, 7.447, 23.796], [10.283, 9.891, 23.735], [8.535, 1.88, 21.974], [1.485, 8.142, 18.148], [6.891, 2.098, 16.526], [1.536, 3.345, 23.366], [1.534, 4.601, 21.785], [8.588, 1.66, 15.353], [0.977, 3.351, 13.541], [1.555, 4.07, 19.552], [0.568, 7.482, 15.205], [1.626, 9.802, 15.284], [5.46, 0.679, 15.767], [2.187, 6.469, 13.163], [3.865, 3.194, 18.957], [1.867, 5.279, 15.448], [9.83, 3.554, 15.632], [8.539, 5.775, 11.859], [8.732, 7.494, 13.227], [7.267, 8.543, 14.163], [8.841, 2.582, 13.478], [7.935, 1.147, 11.75], [5.24, 0.631, 18.107], [9.85, 5.218, 13.479], [6.363, 7.599, 15.912]]}, "structure_after_r2SCAN": {"cell_angstrom": [10.5, 10.5, 29.0], "elements": "O O Si O O O O O O Si Si O Si Si Si O O O Si O O O Si O O O Si Si O O Si O O O Si O Si O O Si O O O O O Si O Si O Si Si O O Si Si Si O O O O O Si O O O O Si Si O O O O Hf Hf O Hf O O Hf O Hf O O Hf Hf O Hf O Hf O O O O O O Hf O O O O O Hf O Hf O O Hf Hf O O Hf O O O O O O O O O Hf O O O O Hf O O Hf Hf Hf O O Hf O Hf Hf O O O O O Hf O In O Sr O Sr In O O Sr O In O In O Sr O O O", "tags": "100001000111110101000100000111101001000111011101100111001001000100101010111212121111222121222211111122111121212122212122121122121111222222221122111111111111111111", "positions_angstrom": [[5.35, 4.431, 10.15], [2.27, 1.735, 8.394], [4.449, 5.534, 6.196], [8.019, 7.15, 5.204], [8.524, 3.012, 6.428], [10.576, 6.634, 10.928], [5.318, 6.712, 5.456], [0.569, 9.319, 8.644], [6.514, 10.289, 7.694], [2.824, 0.726, 9.537], [3.443, 6.556, 11.917], [5.684, 8.831, 9.688], [1.489, 2.315, 12.251], [0.759, 10.238, 11.889], [6.81, 8.898, 8.512], [0.435, 2.325, 10.933], [5.598, 1.404, 5.831], [8.318, 9.039, 9.124], [6.651, 0.181, 6.096], [6.735, 7.722, 7.402], [9.37, 0.597, 7.847], [1.016, 0.96, 13.014], [8.494, 4.187, 7.541], [1.124, 5.967, 8.319], [9.398, 8.479, 6.895], [2.342, 7.92, 7.173], [1.857, 1.486, 6.806], [10.293, 3.613, 10.078], [4.155, 1.508, 10.001], [4.251, 7.602, 15.622], [10.364, 3.806, 14.048], [7.057, 4.287, 8.241], [5.622, 2.71, 12.011], [2.818, 5.676, 6.102], [5.484, 4.293, 8.586], [3.116, 2.196, 12.2], [4.62, 2.615, 6.329], [8.17, 0.663, 5.659], [8.886, 5.684, 7.125], [5.417, 9.019, 11.312], [1.27, 8.984, 12.777], [6.87, 5.139, 12.306], [1.88, 10.378, 6.574], [4.357, 7.909, 11.868], [1.175, 4.42, 10.168], [1.23, 6.02, 9.966], [4.791, 5.529, 7.792], [5.471, 8.654, 15.678], [6.886, 8.802, 11.88], [1.972, 9.331, 7.808], [1.638, 6.504, 6.853], [9.02, 4.032, 10.952], [9.754, 10.234, 11.452], [5.602, 4.401, 11.739], [9.27, 1.555, 6.524], [6.573, 7.714, 5.782], [2.698, 6.508, 10.472], [0.367, 1.914, 6.247], [4.869, 4.063, 5.597], [4.967, 0.056, 11.848], [4.868, 2.918, 7.93], [9.285, 6.987, 6.242], [3.149, 9.836, 8.8], [4.482, 2.428, 15.444], [9.59, 3.572, 8.569], [6.321, 9.27, 5.309], [4.476, 1.592, 11.57], [9.541, 9.507, 8.151], [1.908, 0.208, 10.774], [3.066, 2.214, 6.009], [4.286, 5.185, 12.288], [0.346, 6.641, 5.851], [5.853, 5.245, 19.026], [9.291, 5.144, 18.969], [11.22, 1.103, 19.301], [4.105, 1.393, 21.597], [7.509, 9.135, 18.971], [9.355, 10.485, 21.118], [5.775, 10.303, 19.002], [7.604, 8.08, 23.131], [11.266, 2.039, 17.23], [9.219, 6.284, 17.319], [10.959, 6.302, 19.322], [7.838, 2.317, 17.866], [11.104, 6.641, 21.608], [4.101, 5.267, 23.082], [9.358, 3.976, 22.704], [5.188, 9.936, 14.756], [5.856, 9.228, 22.702], [9.296, 0.999, 17.486], [2.356, 7.757, 21.316], [5.853, 2.512, 21.311], [5.855, 7.759, 21.313], [4.103, 10.517, 23.065], [2.559, 0.819, 17.348], [9.401, 10.125, 18.96], [7.485, 4.029, 18.794], [5.473, 9.104, 17.252], [11.069, 0.705, 15.733], [11.108, 9.009, 19.17], [11.103, 8.079, 23.131], [4.105, 6.64, 21.608], [4.124, 1.159, 19.401], [3.943, 7.556, 17.793], [7.602, 1.121, 19.503], [2.351, 3.299, 17.035], [7.604, 6.643, 21.605], [4.052, 2.218, 17.386], [11.109, 2.826, 23.124], [7.745, 0.419, 13.987], [9.355, 9.231, 22.703], [5.884, 6.526, 17.506], [9.36, 5.235, 21.125], [2.359, 2.511, 21.306], [2.35, 10.483, 21.118], [10.01, 3.442, 18.27], [7.607, 10.523, 23.074], [4.097, 9.059, 19.284], [5.86, 10.484, 21.119], [11.11, 5.269, 23.082], [2.339, 10.162, 19.017], [4.105, 2.823, 23.131], [7.65, 6.492, 19.445], [2.386, 6.311, 17.269], [5.85, 5.233, 21.125], [5.854, 3.976, 22.706], [9.403, 8.796, 17.347], [7.605, 5.27, 23.076], [0.546, 7.249, 13.509], [7.717, 7.631, 17.593], [11.126, 7.565, 17.542], [4.144, 6.356, 19.474], [9.353, 7.76, 21.314], [11.107, 1.392, 21.598], [7.605, 2.829, 23.127], [2.355, 9.227, 22.702], [7.605, 1.394, 21.599], [4.107, 8.077, 23.134], [11.104, 10.521, 23.073], [9.356, 2.511, 21.311], [2.329, 8.809, 17.403], [7.679, 2.458, 15.866], [2.358, 3.976, 22.704], [2.355, 5.232, 21.123], [9.338, 1.377, 14.986], [1.307, 3.586, 13.233], [2.302, 4.663, 18.939], [0.809, 7.634, 15.382], [2.376, 9.805, 15.092], [6.121, 1.287, 15.128], [2.403, 6.498, 13.158], [4.663, 3.851, 18.339], [2.979, 5.035, 15.175], [10.596, 3.372, 15.579], [8.779, 5.804, 11.962], [9.108, 7.564, 13.11], [7.712, 8.9, 13.671], [9.267, 2.797, 13.437], [8.294, 1.546, 11.611], [6.007, 1.231, 17.48], [10.074, 5.357, 13.714], [7.02, 8.122, 15.496]]}, "run_times": ["melt and quench of 2 cells with the learned potential PET-MAD, 64 runs (162 atoms): 3,182 to 5,678 s each on 4 vCPUs (AMD EPYC, Intel Xeon).", "r²SCAN relaxation, 128 runs (162 atoms): 132 to 921 s each on 16 vCPUs (AMD EPYC, Intel Xeon).", "HSE06 single point, 4 runs (162 atoms): 503 to 770 s each on 16 vCPUs (AMD EPYC)."]}